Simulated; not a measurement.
{"formula": "RbNa2ScBr6", "space_group": "R3", "property": "Bader charges", "method": {"name": "r²SCAN+rVV10, with Bader's analysis of the density", "program": "our DFT code", "known_error": "In our tests on over 100 crystals, our DFT code's and VASP's mean charges of an element differed by 0.01 e in the median, and by about 0.3 e at most, in perchlorates, where our DFT code's match a calculation with all the electrons."}, "notes": ["A Bader charge is not an oxidation state: in a salt it's usually smaller, and in an alloy it also counts how the atoms share the space.", "Our own script averages the atoms' charges, and gives any maximum of the density on a bond between two like atoms of a non-metal or metalloid to those atoms.", "The remaining notes are on the crystal's structure and ground state.", "The gap of a halide in r²SCAN+rVV10 is typically 25 to 35% too narrow, by our tests."], "values": {"mean_charges_e": {"Rb": 0.85, "Na": 0.88, "Sc": 1.95, "Br": -0.76}, "mean_basin_volumes_Å3": {"Rb": 28.8, "Na": 9.7, "Sc": 10.5, "Br": 41.9}}, "structure": {"cell": {"a": 7.364, "c": 20.139}, "sites": [["Rb", "3a", 0, 0, 0], ["Na", "3a", 0, 0, 0.1946], ["Na", "3a", 0, 0, 0.7162], ["Sc", "3a", 0, 0, 0.5257], ["Br", "9b", 0.0299, 0.3643, 0.1193], ["Br", "9b", 0.0904, 0.7342, 0.2748]], "relaxed_in": "r²SCAN+rVV10", "starting_structure": "a calculated one from the Alexandria database"}, "ground_state": {"method": "r²SCAN+rVV10", "program": "our DFT code", "energy_above_hull_meV_per_atom": 47, "magnetic_order": "none"}, "run_times": {"this_property": ["Our DFT code, r²SCAN+rVV10 single point with Bader charges (10 atoms, 5×5×5 k-mesh): 48 s on 4 vCPUs (Intel Xeon)."]}}